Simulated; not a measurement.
{"material": "amorphous Fe₇₄B₁₆Zr₁₀", "nominal_atomic_percent": {"B": 16.0, "Fe": 74.0, "Zr": 10.0}, "how_its_cells_were_made": "The learned potential PET-OMat-S 1.0 cooled 4 melts of about 100 atoms (starting temperature 3200 to 3500 K) at 88 to 97 K/ps, with its pressure corrected to DFT's, to 45% of their starting temperature, and then to 300 K in a few ps. VASP, in r²SCAN at one k-point, with collinear spin from a ferromagnetic start, then relaxed each glass's atoms and volume at 0 K. So fast a quench leaves more disorder than a real glass has, and the composition may really crystallise or unmix.", "cell": "Number 3 of 4. One cell's values scatter about the glass's.", "atoms_in_the_cell": {"B": 16, "Fe": 74, "Zr": 10}, "structure": {"method": "A learned potential's quench, relaxed in r²SCAN by VASP.", "cubic_cell_side_angstrom": 10.596, "positions_angstrom": {"B": [[6.31, 0.93, 1.01], [1.71, 3.14, 5.13], [8.64, 1.45, 2.54], [6.44, 1.43, 9.87], [4.46, 7.27, 9.08], [9.39, 4.19, 8.15], [10.43, 5.98, 2.95], [9.16, 4.16, 5.02], [7.33, 6.01, 2.8], [4.49, 3.03, 2.41], [6.39, 7.24, 5.98], [0.45, 1.46, 7.5], [3.74, 9.54, 1.98], [5.21, 9.0, 9.09], [2.46, 8.71, 2.89], [0.48, 3.0, 1.08]], "Fe": [[1.63, 6.86, 2.67], [5.62, 3.92, 6.49], [0.79, 2.48, 3.31], [3.6, 4.56, 1.07], [2.53, 2.36, 1.48], [8.57, 2.18, 4.47], [0.82, 5.81, 8.68], [9.73, 4.0, 10.15], [2.31, 8.56, 0.83], [1.51, 10.57, 10.5], [2.2, 9.34, 6.57], [9.0, 7.2, 2.3], [8.9, 8.07, 0.08], [1.17, 4.65, 1.98], [8.21, 3.26, 6.63], [7.64, 5.48, 6.58], [6.81, 7.61, 1.3], [5.32, 2.68, 4.42], [1.92, 0.2, 2.41], [0.44, 4.64, 4.33], [3.56, 10.0, 4.03], [9.65, 10.3, 10.33], [3.0, 2.48, 9.69], [6.83, 7.61, 9.27], [8.61, 7.62, 6.31], [3.13, 1.88, 4.06], [7.2, 4.06, 4.38], [5.08, 2.13, 8.31], [0.14, 9.03, 1.78], [9.05, 6.42, 8.78], [0.44, 10.21, 8.3], [3.02, 9.04, 8.91], [1.54, 4.23, 10.34], [5.76, 6.16, 7.8], [4.64, 1.0, 2.42], [4.24, 5.95, 6.0], [7.95, 5.73, 0.49], [5.15, 2.82, 0.39], [2.73, 6.53, 10.35], [10.47, 2.84, 6.02], [1.52, 1.02, 5.63], [2.7, 7.51, 4.93], [8.79, 9.01, 8.39], [6.3, 10.46, 8.22], [4.83, 8.29, 7.21], [6.66, 1.63, 6.38], [8.33, 9.85, 1.91], [10.09, 0.42, 3.67], [8.76, 6.06, 4.37], [0.33, 7.01, 4.84], [5.36, 5.94, 10.53], [5.81, 9.58, 2.03], [0.46, 1.94, 9.79], [9.31, 8.76, 4.1], [10.03, 5.36, 6.59], [7.11, 9.94, 10.37], [5.94, 5.88, 4.45], [1.1, 9.34, 4.36], [1.83, 5.15, 6.32], [6.73, 2.41, 2.44], [8.18, 1.83, 0.5], [2.68, 7.07, 7.68], [5.88, 4.7, 2.15], [6.91, 9.31, 6.31], [0.04, 6.33, 0.62], [0.32, 7.8, 7.15], [5.03, 8.4, 4.9], [0.57, 8.17, 9.64], [2.42, 0.89, 8.08], [4.68, 8.31, 0.26], [10.39, 1.15, 1.44], [3.35, 2.92, 6.47], [1.03, 3.43, 8.0], [7.09, 7.97, 3.83]], "Zr": [[4.4, 0.34, 6.3], [3.71, 4.68, 8.61], [4.24, 0.28, 10.45], [6.85, 0.18, 4.08], [9.52, 10.49, 6.12], [6.99, 4.05, 9.18], [3.23, 4.59, 3.89], [9.03, 4.01, 2.31], [8.65, 1.48, 8.5], [4.39, 7.11, 2.51]]}}, "density": {"method": "The volume that VASP's r²SCAN gave after the learned potential's quench.", "known_error": "Against 31 measured amorphous metals it was 3% high on average, and its root-mean-square error in a change was 9%.", "g_per_cm3": 7.28}}